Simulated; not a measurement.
{"formula": "Er3Ag3Ga8", "space_group": "Immm", "property": "phonon spectrum", "method": {"name": "harmonic phonons by finite displacements in r²SCAN", "program": "Our DFT code for the forces and phonopy 4.13 for the interpolation, with our own scripts for the force constants and sums", "known_error": "In our tests on crystals that r²SCAN makes metals without moments, the entropy at 298 K was typically 2% from the measured one and at worst 13% too low (13 crystals), the highest optical frequency at Γ, without any longitudinal shift, typically 4% and at worst 14% (14), and the zone's boundary wasn't tested."}, "notes": ["The force constants are from frozen waves at 12 distinct wavevectors, on a superlattice that is at least 17 Å across.", "The k-mesh stands for a supercell 43 Å across, and not the 48 or more that we aim at in a metal, to keep within our limits on one calculation's memory and time.", "The electrons are smeared by 0.15 eV, which weakens any anomaly that comes from the Fermi surface.", "The sums over the modes are given whether or not the crystal survives to each temperature, and leave out anharmonicity, thermal expansion and the electrons' part.", "The sums also lack the part of the 4f electrons that are held in the core.", "The k-points can move a metal's low modes far: in our tests a denser mesh raised one by half in one metal, and made a large imaginary one real in another.", "An instability that the Fermi surface causes between the calculated wavevectors could be missed, as could a weak one to a uniform strain.", "The Debye temperature is that of a Debye spectrum with the same mean frequency, and can lie far from the usual one, which rests on the sound waves.", "The dispersion's lines are in the reciprocal axes of the conventional cell, and run from Γ up to the wave that doubles the primitive cell.", "Wavevectors q are in the reciprocal axes of the conventional cell.", "Our tests of these vibrations against measurement had no crystal with a partly filled 4f shell in the core.", "The remaining notes are on the crystal's structure and ground state.", "Er is calculated as trivalent, with its 4f electrons held in the core, so their moment and levels are left out. Its PAW file is pslibrary's, regenerated with an added f projector that was set by agreement with VASP."], "structure": {"cell": {"a": 4.254, "b": 9.471, "c": 12.803}, "sites": [["Er", "2a", 0, 0, 0], ["Er", "4i", 0, 0, 0.3009], ["Ag", "2d", 0.5, 0, 0.5], ["Ag", "4h", 0, 0.1966, 0.5], ["Ga", "8l", 0, 0.2813, 0.1432], ["Ga", "8l", 0, 0.3699, 0.341]], "relaxed_in": "r²SCAN", "starting_structure": "a calculated one from the Materials Project"}, "values": {"has_imaginary_modes": false, "highest_frequency_cm-1": 253, "optical_frequencies_at_gamma_cm-1": [57, 58, 59, 69, 74, 78, 82, 88, 88, 90, 92, 93, 96, 100, 102, 106, 106, 106, 118, 122, 125, 134, 141, 146, 150, 150, 152, 162, 169, 174, 182, 188, 197, 203, 210, 210, 214, 244, 244], "frequencies_at_zone_boundary_cm-1": {"q = (0, 1/2, 1/2)": [38, 42, 43, 54, 66, 68, 71, 76, 80, 81, 83, 86, 92, 93, 94, 95, 96, 97, 103, 110, 113, 118, 122, 122, 127, 136, 140, 145, 152, 164, 171, 173, 173, 173, 190, 195, 205, 207, 212, 214, 242, 245], "q = (1/2, 0, 1/2)": [46, 56, 58, 64, 66, 74, 74, 79, 84, 84, 85, 86, 86, 86, 90, 93, 98, 102, 106, 110, 111, 123, 130, 130, 133, 133, 147, 160, 164, 165, 170, 177, 178, 180, 191, 195, 200, 200, 211, 216, 251, 252], "q = (0, 0, 1)": [48, 54, 60, 61, 62, 70, 71, 71, 82, 83, 85, 85, 87, 92, 94, 95, 96, 97, 102, 106, 110, 117, 121, 126, 137, 138, 140, 141, 145, 157, 171, 171, 171, 182, 190, 193, 206, 206, 207, 217, 242, 244], "q = (1/2, 1/2, 0)": [50, 64, 66, 66, 68, 72, 72, 76, 76, 78, 80, 85, 85, 87, 89, 93, 96, 99, 99, 113, 123, 124, 125, 132, 132, 135, 147, 159, 167, 168, 169, 176, 178, 181, 194, 196, 198, 198, 211, 215, 250, 253]}, "dispersion_cm-1": {"(ζ, 0, 0)": {"ζ = 0": [0, 0, 0, 57, 58, 59, 69, 74, 78, 81, 88, 88, 91, 92, 93, 96, 100, 102, 106, 106, 106, 118, 122, 125, 134, 141, 146, 150, 150, 152, 162, 169, 175, 182, 188, 197, 203, 210, 210, 214, 244, 244], "ζ = 1/2": [46, 56, 58, 64, 67, 72, 76, 77, 79, 84, 85, 86, 87, 87, 90, 93, 100, 101, 104, 110, 114, 122, 130, 131, 132, 132, 147, 159, 164, 165, 170, 177, 177, 180, 191, 195, 200, 200, 213, 216, 250, 252], "ζ = 1": [48, 54, 60, 61, 62, 70, 71, 71, 82, 83, 85, 85, 87, 92, 94, 95, 96, 97, 102, 106, 110, 117, 121, 126, 137, 138, 140, 141, 145, 157, 171, 171, 171, 182, 190, 193, 206, 206, 207, 217, 242, 244]}, "(0, ζ, 0)": {"ζ = 0": [0, 0, 0, 57, 58, 59, 69, 74, 78, 81, 88, 88, 91, 92, 93, 96, 100, 102, 106, 106, 106, 118, 122, 125, 134, 141, 146, 150, 150, 152, 162, 169, 175, 182, 188, 197, 203, 210, 210, 214, 244, 244], "ζ = 1/2": [41, 42, 49, 58, 60, 61, 67, 70, 78, 82, 86, 87, 90, 94, 94, 99, 99, 103, 106, 108, 115, 118, 119, 121, 124, 139, 141, 141, 155, 164, 169, 171, 174, 175, 191, 194, 204, 208, 211, 214, 242, 245], "ζ = 1": [48, 54, 60, 61, 62, 70, 71, 71, 82, 83, 85, 85, 87, 92, 94, 95, 96, 97, 102, 106, 110, 117, 121, 126, 137, 138, 140, 141, 145, 157, 171, 171, 171, 182, 190, 193, 206, 206, 207, 217, 242, 244]}, "(0, 0, ζ)": {"ζ = 0": [0, 0, 0, 57, 58, 59, 69, 74, 78, 81, 88, 88, 91, 92, 93, 96, 100, 102, 106, 106, 106, 118, 122, 125, 134, 141, 146, 150, 150, 152, 162, 169, 175, 182, 188, 197, 203, 210, 210, 214, 244, 244], "ζ = 1/2": [30, 33, 50, 56, 60, 63, 68, 78, 81, 81, 84, 86, 87, 93, 93, 95, 95, 104, 104, 107, 108, 119, 125, 126, 129, 140, 141, 145, 148, 155, 167, 171, 172, 182, 188, 196, 204, 208, 209, 216, 243, 244], "ζ = 1": [48, 54, 60, 61, 62, 70, 71, 71, 82, 83, 85, 85, 87, 92, 94, 95, 96, 97, 102, 106, 110, 117, 121, 126, 137, 138, 140, 141, 145, 157, 171, 171, 171, 182, 190, 193, 206, 206, 207, 217, 242, 244]}}, "density_of_states": {"bin_width_cm-1": 20, "percent_of_modes": [0, 1, 6, 14, 18, 11, 11, 7, 11, 7, 9, 0, 5]}, "mean_frequency_cm-1": 128, "mean_frequency_by_element_cm-1": {"Er": 89, "Ag": 106, "Ga": 151}, "debye_temperature_of_the_mean_frequency_K": 246, "widest_gap_cm-1": 25, "branch_groups": [{"branches": 40, "range_cm-1": [0, 217], "kinetic_energy_percent": {"Ga": 55, "Er": 22, "Ag": 22}}, {"branches": 2, "range_cm-1": [242, 253], "kinetic_energy_percent": {"Ga": 96}}], "zero_point_energy_meV_per_atom": 23.8, "vibrational_free_energy_meV_per_atom": {"50 K": 23, "100 K": 17, "200 K": -7, "298 K": -43, "600 K": -198, "1000 K": -463}, "vibrational_entropy_J_per_K_mol_atoms": {"50 K": 5.6, "100 K": 15.8, "200 K": 30.5, "298 K": 39.9, "600 K": 57.0, "1000 K": 69.7}, "isochoric_heat_capacity_J_per_K_mol_atoms": {"50 K": 10.5, "100 K": 18.7, "200 K": 23.0, "298 K": 24.0, "600 K": 24.7, "1000 K": 24.9}, "isochoric_specific_heat_at_298_K_J_per_g_K": 0.243, "mean_on_site_force_constant_N_per_m": {"Er": 86, "Ag": 83, "Ga": 106}, "rms_displacement_along_one_axis_at_298_K_Å": {"Er": 0.087, "Ag": 0.103, "Ga": 0.093}, "rms_displacement_along_one_axis_at_0_K_Å": {"Er": 0.035, "Ag": 0.042, "Ga": 0.044}, "rms_displacement_by_axis_at_298_K_Å": {"Er": {"a": 0.084, "b": 0.095, "c": 0.08}, "Ag": {"a": 0.107, "b": 0.104, "c": 0.098}, "Ga": {"a": 0.086, "b": 0.09, "c": 0.102}}}, "ground_state": {"method": "r²SCAN", "program": "our DFT code", "energy_above_hull_meV_per_atom": 0, "magnetic_order_without_4f_moments": "none"}, "notes_on_the_results": {"notes": ["The zone's boundary is listed only where a wave doubles the cell. The softest mode there has 40% of its kinetic energy on Ag, 32% on Ga and 27% on Er."]}, "run_times": {"this_property": ["Our DFT code, r²SCAN single point, 137 runs: from 42 s (14 atoms, 256 k-points) to 10 min (56 atoms, 64 k-points) on 16 vCPUs, summing to 10 h.", "phonopy, phonon spectrum and thermal properties from given force constants (14 atoms): 2 s on 4 vCPUs (AMD EPYC).", "phonopy, phonon density of states from given force constants (14 atoms): 2 s on 4 vCPUs (AMD EPYC).", "phonopy, phonon dispersion from given force constants (14 atoms): 2 s on 4 vCPUs (AMD EPYC).", "Together these used 161 vCPU-hours."]}}